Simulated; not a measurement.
{"formula": "YCuHfS4", "space_group": "Imma", "property": "Seebeck coefficient against doping and temperature", "of": {"carriers": "holes"}, "method": {"name": "Boltzmann equation at a constant relaxation time, on r²SCAN's bands with spin–orbit coupling", "program": "The DFT code and BoltzTraP2 26.3.1", "known_error": "In our tests on 18 doped crystals with gaps under 1 eV in r²SCAN, it missed 76 measured coefficients by 24 μV/K in the median, and nine in ten by under 100."}, "notes": ["BoltzTraP2 interpolated the bands from 120 k-points that symmetry leaves distinct, and misses further points near the edges by about 1 meV.", "The undoped values hang on the gap, and the coefficient above all on the assumption that electrons and holes have the same relaxation time. At 300 K they hold only for a perfect crystal, since a real one's defects can outnumber so few carriers.", "Each mass is that of one parabolic band with as many holes and the same conductivity or Seebeck coefficient. Those are of the holes alone, and count the undoped crystal's own among them.", "The values without an axis are for grains of all orientations side by side.", "While one sign of carrier conducts, the coefficient depends on how the relaxation time changes with energy, and not on its length. The second set of values has scattering in proportion to the density of states, which in doped crystals missed measurements by more, nearly always falling short, and sometimes had the wrong sign.", "Doping only moves the Fermi level in the static crystal's bands, which is crude at 10²¹ per cm³. Phonon drag and polarons are left out, and whether the crystal can be so doped or so heated isn't calculated.", "The remaining notes are on the crystal's structure and ground state.", "r²SCAN puts Cu's and Ag's filled d levels too high, so such a compound's gap is typically 0.6 to 1.1 eV too narrow, and can close."], "caution": "Some of these results are doubtful; see the notes after them.", "structure": {"cell": {"a": 7.431, "b": 7.594, "c": 10.681}, "sites": [["Y", "4a", 0, 0, 0], ["Cu", "4e", 0, 0.25, 0.6212], ["Hf", "4c", 0.25, 0.25, 0.25], ["S", "8h", 0, 0.0138, 0.2552], ["S", "8i", 0.244, 0.25, 0.4873]], "relaxed_in": "r²SCAN", "starting_structure": "a calculated one from the Alexandria database"}, "values": {"net_doping_per_cm3": [1e+18, 1e+19, 1e+20, 1e+21], "seebeck_coefficient_microvolt_per_K": {"300 K": [442, 255, 111, 61], "600 K": [-21, 320, 219, 105], "900 K": [-77, 33, 267, 135]}, "seebeck_coefficient_with_scattering_by_density_of_states_microvolt_per_K": {"300 K": [356, 184, 34, 13], "600 K": [-235, 39, 101, 20], "900 K": [-178, -177, 49, 35]}, "seebeck_coefficient_by_axis_microvolt_per_K": {"a": {"300 K": [433, 243, 91, 50], "600 K": [67, 315, 186, 89], "900 K": [-50, 63, 241, 117]}, "b": {"300 K": [470, 297, 165, 74], "600 K": [-162, 310, 284, 124], "900 K": [-138, -42, 300, 156]}, "c": {"300 K": [458, 273, 130, 64], "600 K": [-29, 336, 238, 109], "900 K": [-50, 61, 282, 139]}}, "conductivity_over_relaxation_time_1e18_per_ohm_m_s": {"300 K": [0.049, 0.47, 3.7, 24], "600 K": [0.21, 0.38, 3.0, 22], "900 K": [0.97, 0.89, 2.5, 18]}, "conductivity_over_relaxation_time_by_axis_1e18_per_ohm_m_s": {"a": {"300 K": [0.1, 0.95, 6.6, 27], "600 K": [0.27, 0.63, 4.8, 25], "900 K": [1.2, 1.1, 3.5, 21]}, "b": {"300 K": [0.013, 0.13, 1.4, 20], "600 K": [0.16, 0.19, 1.6, 18], "900 K": [0.88, 0.74, 1.7, 15]}, "c": {"300 K": [0.034, 0.33, 3.0, 24], "600 K": [0.18, 0.32, 2.7, 22], "900 K": [0.84, 0.78, 2.3, 18]}}, "undoped_seebeck_coefficient_microvolt_per_K": {"300 K": -159, "600 K": -104, "900 K": -88}, "undoped_seebeck_coefficient_with_scattering_by_density_of_states_microvolt_per_K": {"300 K": -416, "600 K": -242, "900 K": -177}, "undoped_seebeck_coefficient_by_axis_microvolt_per_K": {"a": {"300 K": 49, "600 K": -23, "900 K": -62}, "b": {"300 K": -433, "600 K": -217, "900 K": -147}, "c": {"300 K": -242, "600 K": -109, "900 K": -61}}, "undoped_conductivity_over_relaxation_time_1e18_per_ohm_m_s": {"300 K": 0.006, "600 K": 0.22, "900 K": 0.98}, "undoped_conductivity_over_relaxation_time_by_axis_1e18_per_ohm_m_s": {"a": {"300 K": 0.0082, "600 K": 0.28, "900 K": 1.2}, "b": {"300 K": 0.0046, "600 K": 0.19, "900 K": 0.91}, "c": {"300 K": 0.0053, "600 K": 0.2, "900 K": 0.85}}, "undoped_carriers_of_each_sign_per_cm3": {"300 K": 3.9e+16, "600 K": 1.9e+18, "900 K": 1e+19}, "fermi_level_below_the_valence_band_top_eV": {"300 K": [-0.07, -0.01, 0.09, 0.25], "600 K": [-0.17, -0.09, 0.04, 0.23], "900 K": [-0.21, -0.18, -0.03, 0.19]}, "conductivity_mass_in_electron_masses": {"300 K": [0.57, 0.6, 0.77, 1.2], "600 K": [0.82, 0.83, 0.93, 1.3], "900 K": [1.1, 1.1, 1.2, 1.5]}, "seebeck_mass_in_electron_masses": {"300 K": [0.69, 0.71, 0.88, 2.1], "600 K": [1.0, 1.1, 1.2, 1.9], "900 K": [1.4, 1.4, 1.5, 1.8]}, "highest_power_factor_over_relaxation_time_1e10_W_per_m_K2_s": {"300 K": 8.9, "600 K": 24, "900 K": 34}, "doping_at_that_power_factor_per_cm3": {"300 K": 9e+20, "600 K": 8e+20, "900 K": 8e+20}, "seebeck_coefficient_at_that_power_factor_microvolt_per_K": {"300 K": 65, "600 K": 114, "900 K": 152}, "with_a_coefficient_of_at_least_100_microvolt_per_K": {"highest_power_factor_over_relaxation_time_1e10_W_per_m_K2_s": {"300 K": 4.8}, "doping_at_that_power_factor_per_cm3": {"300 K": 1e+20}, "seebeck_coefficient_at_that_power_factor_microvolt_per_K": {"300 K": 100}}, "gap_of_these_bands_eV": 0.27}, "ground_state": {"method": "r²SCAN", "program": "dft", "energy_above_hull_meV_per_atom": 10, "magnetic_order": "none"}, "notes_on_the_results": {"notes": ["The undoped crystal's own electrons and holes change the coefficient by 10 μV/K or more up to 10¹⁹ per cm³ at 600 K and up to 10²⁰ at 900 K, and the second set's often at heavier doping and lower temperature too. Those values, of which some even have their sign reversed, hang on the gap, and on giving electrons and holes the same relaxation time. r²SCAN usually makes a gap too narrow. HSE06 gives these bands a gap of 0.99 eV.", "The bands have a gap of 0.27 eV, against a gap of 0.27 eV without spin–orbit coupling.", "Within 0.3 eV of their top, the valence bands have maxima at Γ (one valley), at Γ (one valley, 0.12 eV lower) and at Γ (one valley, 0.18 eV lower).", "The highest power factor is sought among the dopings of 10¹⁷ to 10²¹ per cm³ that give the coefficient the carriers' own sign, and leave the Fermi level within 0.5 eV of the gap. At 300 K its coefficient is under 100 μV/K in size, so the carriers' own conduction of heat would leave a poor thermoelectric."]}, "run_times": {"this_property": ["r²SCAN+SOC single point with band energies, 3 runs (14 atoms, 72 k-points): from 12 s (bands at 27 k-points) to 42 s (bands at 39 k-points) on 16 vCPUs, summing to 77 s.", "BoltzTraP2, band interpolation and Boltzmann transport (14 atoms, 11 bands, 120 irreducible k-points): 4 s on 4 vCPUs (Intel Xeon).", "BoltzTraP2, band interpolation and search for valleys (14 atoms, 11 bands, 120 irreducible k-points): 2 s on 4 vCPUs (Intel Xeon).", "Together these used 21 vCPU-minutes."]}}